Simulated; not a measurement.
{"material": "Pt₃In on Cd₂SeTe(110)", "family": "metallic compounds on III–V and II–VI semiconductors", "design": {"semiconductor": "Cd2SeTe", "face": "(110)", "contact": "Pt3In"}, "name": "Pt₃In on Cd₂SeTe(110)", "semiconductor": "Cd2SeTe", "semiconductor_face": "(110)", "contact": "Pt3In", "contact_structure": "relaxed from COD 9009698", "contact_space_group": "Pm-3m", "spin": "none, so any magnetic order is left out", "terminating_element": null, "segregated_element": null, "method": "Periodic cells of alternating semiconductor and contact, each with two interfaces and its own orientation of the contact, which takes the strain. The learned potential PET-MAD chose each cell's endings and arrangement. Our DFT code then relaxed all but the semiconductor's middle in r²SCAN (PAW, 480 eV). A barrier joins r²SCAN's Fermi level to the bulk's HSE06 band edges through the electrostatic potential in that middle, with spin–orbit coupling in the valence edge. It and the interface energy are means of the cell's two interfaces. The interface energy is against the bulk semiconductor and the strained contact, whose strain energy is the learned potential's, at the chemical potentials given, which are in the middle of any range that is left free, and against the pure element for any added atoms. That with no reservoir has each cell at the potentials that favour it least, of those that the two crystals allow with the difference between the two mixed elements held as given. A relaxation has settled once its forces are under 0.12 eV/Å and the next step promises under 0.03 eV, or once they are under 0.35 eV/Å and two steps have gained under 0.03 eV.", "check_against_measurements": {"summary": "This method failed its comparison with measurements on such contacts. Against 47 published barriers of cleanly laid contacts on III–V crystals, nearly all pure metals and two on an antimony-covered face, it was 0.30 eV off (root mean square), and 0.19 eV too low on average. The difference between two contacts on one crystal was 0.22 eV off, which is worse than the 0.17 eV of predicting none, though the difference between two semiconductors under one metal did beat that. These compounds, the ordered alloys and interface energies are unchecked. So these values are this method's, and aren't known to be a real contact's.", "properties": {}}, "notes": ["with one cell, the barrier is that of the arrangement found, and another search could give a different one", "every interface is clean and at 0 K; the search lets the outer 3 to 4 Å of each crystal mix, which for a reactive metal can take up most or all of the contact, as that may be only 11 Å thick", "the search is short and can miss the lowest arrangement, and the barriers have no image lowering or band bending", "the k-mesh is shifted to leave out the zone's centre, so states at a band's very edge aren't sampled; a negative barrier means that the Fermi level lies in the band, and its size is rough", "VASP supplied the band edges' small steps from the k-mesh to the true extrema, and the spin–orbit shift", "the two mixed elements' chemical potentials differ as the energies of formation of CdSe and CdTe do, or as nearly as the contact allows", "Cd₂SeTe is an ordered crystal, which stands for the alloy with equal parts", "a parent compound's calculated gap is 0.2 to 0.4 eV too narrow, so this crystal's is probably narrower than the real alloy's", "the comparison with measurements above has no II–VI crystal; in a separate one, electron barriers on ZnS, ZnTe and CdTe were nearly 0.4 eV too low"], "electron_barrier_eV": 0.23, "hole_barrier_eV": 0.86, "hse06_band_gap_eV": 1.1, "interface_energy_J_per_m2": 0.75, "interface_energy_with_no_reservoir_J_per_m2": 1.02, "values_are": "means over the cells", "cells_without_a_result": 0, "barrier_standard_error_eV": 0.14, "barrier_standard_error_is": "from the 0.14 eV by which such a contact's cells usually scatter", "chemical_potentials_against_the_elements_eV": {"Cd": -0.55, "Se": -0.95, "Te": -0.55, "Pt": -0.29, "In": -0.87}, "cells": [{"contact_face": "(110)", "contact_strains_percent": [-2.9, -3.5], "area_angstrom2": 85.4, "formula": "Cd38In20Pt52Se18Te21", "electron_barrier_eV": 0.23, "hole_barrier_eV": 0.86, "interface_energy_J_per_m2": 0.75, "k_mesh": [4, 2, 1], "largest_force_eV_per_angstrom": 0.061, "relaxation_settled": true, "thickest_mixed_layer_angstrom": 0.0, "contact_atoms": 72, "contact_atoms_over_3.6_angstrom_from_the_semiconductors": 49, "structure_from_the_learned_potential": {"lattice_angstrom": [[4.501, 6.324, 0.0], [-9.002, 6.324, 0.0], [1.479, 2.473, 43.106]], "species": ["In", "Pt", "In", "Pt", "Pt", "Pt", "In", "In", "Pt", "Pt", "Pt", "Pt", "Pt", "Pt", "Pt", "Pt", "In", "In", "In", "Pt", "Pt", "In", "Pt", "Pt", "Cd", "Te", "Cd", "Te", "Te", "Se", "Cd", "Se", "Se", "Cd", "Cd", "Te", "Cd", "Cd", "Te", "Te", "Cd", "Se", "Cd", "Se", "Cd", "Se", "Cd", "Cd", "Te", "Cd", "Te", "Cd", "Te", "Se", "Cd", "Se", "Cd", "Se", "Cd", "Cd", "Te", "Cd", "Te", "Cd", "Te", "Se", "Cd", "Se", "Cd", "Se", "Cd", "Cd", "Te", "Cd", "Te", "Cd", "Te", "Se", "Cd", "Se", "Cd", "Se", "Cd", "Cd", "Cd", "Te", "Te", "Cd", "Te", "Cd", "Cd", "Se", "Se", "Se", "Cd", "Te", "Cd", "Te", "Te", "Cd", "Cd", "Pt", "Pt", "Pt", "In", "In", "In", "In", "Pt", "Pt", "Pt", "Pt", "Pt", "Pt", "Pt", "Pt", "Pt", "In", "In", "Pt", "In", "Pt", "In", "Pt", "Pt", "Pt", "Pt", "Pt", "Pt", "Pt", "Pt", "Pt", "Pt", "Pt", "Pt", "Pt", "Pt", "In", "In", "In", "In", "Pt", "Pt", "Pt", "Pt", "Pt", "Pt", "Pt", "Pt"], "cartesian_positions_angstrom": [[-6.986, 6.972, -18.432], [2.01, 5.378, -18.418], [-4.713, 10.145, -18.423], [-0.25, 2.261, -18.403], [-2.465, 8.545, -18.397], [-4.709, 5.4, -18.397], [-2.451, 3.867, -18.391], [-0.261, 6.948, -18.382], [1.971, 7.752, -17.014], [2.01, 2.997, -16.964], [-4.715, 7.74, -16.952], [4.272, 6.191, -16.915], [-0.252, 9.366, -16.902], [-2.478, 10.955, -16.876], [-2.42, 6.189, -16.786], [-0.183, 4.634, -16.738], [-2.534, 8.63, -15.513], [-0.201, 2.176, -15.488], [2.062, 5.416, -15.474], [-4.816, 10.152, -15.458], [-2.508, 3.775, -15.43], [-4.697, 5.392, -15.419], [-6.957, 6.968, -15.394], [0.014, 7.167, -15.145], [-0.843, 4.997, -13.721], [-5.692, 8.444, -13.69], [-3.795, 11.859, -13.617], [-2.629, 1.897, -13.6], [-1.866, 7.626, -13.044], [-4.502, 5.047, -11.357], [2.304, 3.316, -11.322], [-0.072, 4.508, -11.21], [-4.367, 11.087, -11.17], [-1.994, 9.736, -11.065], [-2.551, 3.362, -11.029], [-6.696, 7.988, -9.036], [-0.073, 6.131, -9.023], [-4.502, 6.22, -9.002], [2.198, 7.803, -9.004], [-2.235, 7.912, -8.944], [-8.916, 6.305, -8.973], [-4.489, 4.756, -6.754], [-2.235, 9.62, -6.717], [-4.487, 11.094, -6.758], [2.257, 3.291, -6.739], [-0.029, 4.707, -6.743], [-2.275, 3.225, -6.771], [-4.501, 6.213, -4.5], [-2.25, 7.905, -4.5], [-4.501, 12.537, -4.5], [-6.751, 7.905, -4.5], [0.0, 6.213, -4.5], [2.25, 7.905, -4.5], [-4.501, 4.744, -2.25], [-2.25, 9.598, -2.25], [-4.501, 11.068, -2.25], [2.25, 3.273, -2.25], [0.0, 4.744, -2.25], [-2.25, 3.273, -2.25], [-4.501, 6.213, 0.0], [-2.25, 7.905, 0.0], [-4.501, 12.537, 0.0], [-6.751, 7.905, 0.0], [0.0, 6.213, 0.0], [2.25, 7.905, 0.0], [-4.501, 4.744, 2.25], [-2.25, 9.598, 2.25], [-4.501, 11.068, 2.25], [2.25, 3.273, 2.25], [0.0, 4.744, 2.25], [-2.25, 3.273, 2.25], [-4.501, 6.213, 4.5], [-2.25, 7.905, 4.5], [-4.501, 12.537, 4.5], [-6.751, 7.905, 4.5], [0.0, 6.213, 4.5], [2.25, 7.905, 4.5], [-4.486, 4.765, 6.747], [-2.238, 9.616, 6.729], [-4.519, 11.053, 6.768], [2.248, 3.218, 6.8], [0.01, 4.722, 6.723], [-2.254, 3.278, 6.728], [0.033, 6.258, 8.902], [-4.453, 6.25, 8.986], [-2.232, 1.603, 8.985], [-2.201, 7.958, 8.991], [-4.532, 12.505, 9.039], [-6.771, 7.853, 9.076], [-2.073, 9.931, 10.995], [-2.366, 3.53, 11.032], [0.093, 4.643, 11.078], [-4.565, 10.93, 11.277], [-4.435, 5.073, 11.337], [-6.78, 9.316, 11.486], [-2.252, 1.685, 13.252], [-0.062, 6.011, 13.264], [-1.879, 8.281, 13.361], [-6.339, 7.773, 13.916], [-4.439, 11.171, 13.928], [-2.484, 4.277, 14.835], [0.221, 8.583, 14.983], [-7.631, 6.306, 15.708], [-5.541, 9.475, 15.73], [-0.903, 1.533, 15.783], [-5.477, 4.624, 15.788], [-3.313, 7.866, 15.794], [1.266, 4.702, 15.806], [-0.926, 6.232, 15.822], [3.533, 5.522, 17.157], [1.312, 7.191, 17.172], [-3.255, 10.254, 17.192], [-3.272, 5.515, 17.21], [-1.022, 3.854, 17.241], [1.249, 2.338, 17.267], [-5.482, 7.094, 17.294], [-1.054, 8.615, 17.313], [-3.253, 3.14, 18.713], [-5.488, 9.483, 18.739], [1.295, 4.745, 18.712], [-7.751, 6.28, 18.74], [-5.499, 4.704, 18.72], [-0.986, 6.268, 18.75], [-0.985, 1.545, 18.743], [-3.273, 7.892, 18.791], [-5.503, 7.072, 20.25], [-0.984, 3.924, 20.229], [-3.237, 10.257, 20.257], [1.262, 7.094, 20.212], [1.264, 2.348, 20.233], [-3.244, 5.493, 20.224], [3.514, 5.516, 20.249], [-0.995, 8.665, 20.226], [-7.747, 6.298, 21.728], [-3.244, 3.131, 21.71], [-5.496, 9.454, 21.717], [-0.995, 6.291, 21.713], [-5.486, 4.716, 21.725], [-0.994, 1.558, 21.715], [-3.248, 7.865, 21.724], [1.254, 4.719, 21.709], [-3.237, 5.497, 23.215], [1.25, 2.348, 23.196], [-0.996, 8.665, 23.176], [3.496, 5.501, 23.201], [-5.488, 7.081, 23.208], [-1.001, 3.922, 23.198], [-3.242, 10.242, 23.2], [1.252, 7.088, 23.194]]}, "structure_relaxed_in_r2scan": {"lattice_angstrom": [[4.501, 6.324, 0.0], [-9.002, 6.324, 0.0], [1.47, 2.475, 43.111]], "species": ["In", "Pt", "In", "Pt", "Pt", "Pt", "In", "In", "Pt", "Pt", "Pt", "Pt", "Pt", "Pt", "Pt", "Pt", "In", "In", "In", "Pt", "Pt", "In", "Pt", "Pt", "Cd", "Te", "Cd", "Te", "Te", "Se", "Cd", "Se", "Se", "Cd", "Cd", "Te", "Cd", "Cd", "Te", "Te", "Cd", "Se", "Cd", "Se", "Cd", "Se", "Cd", "Cd", "Te", "Cd", "Te", "Cd", "Te", "Se", "Cd", "Se", "Cd", "Se", "Cd", "Cd", "Te", "Cd", "Te", "Cd", "Te", "Se", "Cd", "Se", "Cd", "Se", "Cd", "Cd", "Te", "Cd", "Te", "Cd", "Te", "Se", "Cd", "Se", "Cd", "Se", "Cd", "Cd", "Cd", "Te", "Te", "Cd", "Te", "Cd", "Cd", "Se", "Se", "Se", "Cd", "Te", "Cd", "Te", "Te", "Cd", "Cd", "Pt", "Pt", "Pt", "In", "In", "In", "In", "Pt", "Pt", "Pt", "Pt", "Pt", "Pt", "Pt", "Pt", "Pt", "In", "In", "Pt", "In", "Pt", "In", "Pt", "Pt", "Pt", "Pt", "Pt", "Pt", "Pt", "Pt", "Pt", "Pt", "Pt", "Pt", "Pt", "Pt", "In", "In", "In", "In", "Pt", "Pt", "Pt", "Pt", "Pt", "Pt", "Pt", "Pt"], "cartesian_positions_angstrom": [[-6.989, 6.965, -18.421], [2.01, 5.384, -18.413], [-4.698, 10.143, -18.434], [-0.245, 2.262, -18.384], [-2.455, 8.552, -18.395], [-4.709, 5.404, -18.387], [-2.44, 3.866, -18.398], [-0.267, 6.936, -18.385], [1.959, 7.732, -16.995], [2.027, 3.007, -16.978], [-4.703, 7.742, -16.958], [4.269, 6.181, -16.94], [-0.225, 9.363, -16.902], [-2.463, 10.947, -16.884], [-2.41, 6.191, -16.793], [-0.164, 4.649, -16.712], [-2.528, 8.626, -15.502], [-0.185, 2.171, -15.487], [2.078, 5.42, -15.431], [-4.793, 10.152, -15.46], [-2.492, 3.779, -15.455], [-4.699, 5.394, -15.39], [-6.969, 6.965, -15.397], [-0.051, 7.178, -15.116], [-0.784, 4.96, -13.726], [-5.689, 8.433, -13.683], [-3.824, 11.886, -13.604], [-2.661, 1.908, -13.622], [-1.885, 7.582, -13.018], [-4.518, 5.057, -11.335], [2.29, 3.325, -11.349], [-0.089, 4.496, -11.192], [-4.368, 11.094, -11.159], [-2.007, 9.734, -11.077], [-2.576, 3.372, -11.036], [-6.697, 8.005, -9.04], [-0.074, 6.132, -9.024], [-4.516, 6.218, -8.982], [2.198, 7.802, -9.011], [-2.243, 7.908, -8.946], [-8.908, 6.303, -8.969], [-4.492, 4.749, -6.74], [-2.243, 9.622, -6.724], [-4.488, 11.099, -6.753], [2.256, 3.302, -6.744], [-0.031, 4.71, -6.742], [-2.277, 3.23, -6.78], [-4.501, 6.213, -4.5], [-2.25, 7.905, -4.5], [-4.501, 12.537, -4.5], [-6.751, 7.905, -4.5], [0.0, 6.213, -4.5], [2.25, 7.905, -4.5], [-4.501, 4.744, -2.25], [-2.25, 9.598, -2.25], [-4.501, 11.068, -2.25], [2.25, 3.273, -2.25], [0.0, 4.744, -2.25], [-2.25, 3.273, -2.25], [-4.501, 6.213, 0.0], [-2.25, 7.905, 0.0], [-4.501, 12.537, 0.0], [-6.751, 7.905, 0.0], [0.0, 6.213, 0.0], [2.25, 7.905, 0.0], [-4.501, 4.744, 2.25], [-2.25, 9.598, 2.25], [-4.501, 11.068, 2.25], [2.25, 3.273, 2.25], [0.0, 4.744, 2.25], [-2.25, 3.273, 2.25], [-4.501, 6.213, 4.5], [-2.25, 7.905, 4.5], [-4.501, 12.537, 4.5], [-6.751, 7.905, 4.5], [0.0, 6.213, 4.5], [2.25, 7.905, 4.5], [-4.483, 4.768, 6.735], [-2.238, 9.626, 6.726], [-4.517, 11.058, 6.766], [2.25, 3.23, 6.802], [0.014, 4.726, 6.719], [-2.249, 3.291, 6.72], [0.034, 6.254, 8.907], [-4.445, 6.263, 8.96], [-2.224, 1.597, 8.959], [-2.191, 7.972, 8.987], [-4.519, 12.5, 9.042], [-6.768, 7.862, 9.076], [-2.05, 9.973, 10.978], [-2.382, 3.523, 11.001], [0.08, 4.63, 11.065], [-4.56, 10.926, 11.262], [-4.409, 5.107, 11.312], [-6.79, 9.311, 11.514], [-2.259, 1.663, 13.19], [-0.06, 5.995, 13.261], [-1.792, 8.332, 13.322], [-6.343, 7.747, 13.925], [-4.419, 11.149, 13.912], [-2.509, 4.284, 14.828], [0.265, 8.539, 15.009], [-7.65, 6.285, 15.739], [-5.517, 9.465, 15.742], [-0.902, 1.511, 15.753], [-5.485, 4.604, 15.787], [-3.295, 7.868, 15.767], [1.278, 4.691, 15.772], [-0.932, 6.22, 15.835], [3.522, 5.516, 17.2], [1.324, 7.198, 17.164], [-3.249, 10.233, 17.232], [-3.298, 5.525, 17.201], [-1.034, 3.841, 17.213], [1.24, 2.342, 17.288], [-5.496, 7.102, 17.332], [-1.051, 8.573, 17.33], [-3.254, 3.148, 18.684], [-5.488, 9.488, 18.756], [1.29, 4.753, 18.729], [-7.76, 6.269, 18.748], [-5.504, 4.697, 18.731], [-0.995, 6.244, 18.749], [-0.993, 1.547, 18.747], [-3.284, 7.89, 18.801], [-5.517, 7.069, 20.257], [-0.988, 3.92, 20.244], [-3.236, 10.253, 20.278], [1.256, 7.104, 20.224], [1.259, 2.348, 20.236], [-3.251, 5.481, 20.217], [3.505, 5.524, 20.268], [-0.986, 8.668, 20.223], [-7.75, 6.296, 21.741], [-3.244, 3.134, 21.726], [-5.507, 9.461, 21.729], [-1.002, 6.292, 21.716], [-5.487, 4.714, 21.738], [-1.001, 1.558, 21.724], [-3.252, 7.854, 21.712], [1.246, 4.724, 21.724], [-3.238, 5.498, 23.237], [1.237, 2.354, 23.2], [-1.017, 8.664, 23.182], [3.494, 5.503, 23.229], [-5.477, 7.082, 23.206], [-1.005, 3.929, 23.215], [-3.256, 10.227, 23.214], [1.25, 7.08, 23.21]]}}], "notes_on_the_results": {"notes": ["the search could add or remove atoms at the chemical potentials given, as if from a reservoir, and the interface energy includes what that gained; had the two crystals been their only source, with pure elements left over or the alloy's proportions shifted, the same cells would give 1.02 J/m², or less if those elements reacted in turn"]}, "run_times": ["structure search with the learned potential PET-MAD (149 atoms): 845 s on 16 vCPUs (AMD EPYC).", "r²SCAN relaxation in our DFT code (149 atoms): 272 s on 16 vCPUs (AMD EPYC).", "r²SCAN single point in our DFT code (149 atoms): 334 s on 60 vCPUs (AMD EPYC)."]}